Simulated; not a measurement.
{"formula": "Nb2CAs", "space_group": "P6_3/mmc", "property": "sound speeds, the Debye temperature, and rough estimates of the thermal conductivity", "method": {"name": "Christoffel's equation for sound, starting from the crystal as relaxed in AM05", "program": "VASP 6.6.1", "run_in": "AM05", "by_quantity": ["Debye temperature, longitudinal speed of sound, transverse speed of sound: AM05, from the elastic constants"], "in_general": "The elastic constants, from strained cells in the ground state's own method, give the speeds and the Debye temperature. Cahill's model gives the conductivity of a glass, and Slack's formula a rough one for the crystal, with no scattering calculated and the anharmonicity guessed from Poisson's ratio. In our test on 51 measured crystals, with r²SCAN's elastic constants, Slack's was typically off by a factor of 2.6, either way. The ground state's own program gives the stresses. Our own scripts fit the elastic constants to them, and apply the published formulas."}, "values": {"longitudinal_sound_speed_of_a_polycrystal_in_km/s": 6.99, "shear_sound_speed_of_a_polycrystal_in_km/s": 3.99, "Debye_mean_of_the_sound_speeds_in_km/s": 4.39, "highest_sound_speed_in_any_direction_in_km/s": 7.46, "lowest_sound_speed_in_any_direction_in_km/s": 3.26, "acoustic_impedance_of_a_polycrystal_in_MRayl": 56.7, "Debye_temperature_from_the_elastic_constants_in_K": 543, "least_lattice_thermal_conductivity_at_300_K_by_Cahill's_model_in_W/(m_K)": 1.18, "lattice_thermal_conductivity_at_300_K_by_Slack's_formula_in_W/(m_K)": null}, "structure": {"cell": {"a": 3.29, "c": 11.91}, "sites": [["Nb", "4f", "1/3", "2/3", 0.5944], ["C", "2a", 0, 0, 0], ["As", "2c", "1/3", "2/3", 0.25]], "relaxed_in": "AM05", "starting_structure": "a calculated one from the Materials Project"}, "notes_on_the_results": {"notes": ["Sound, from the elastic constants by VASP's AM05: in a polycrystal 6.99 km/s lengthwise and 3.99 in shear, from a bulk modulus of 224 GPa, a shear modulus of 129 GPa and a density of 8.11 g/cm³. Its acoustic impedance is 56.7 MRayl.", "The three waves' speeds in km/s are 6.61, 4.75 and 3.84 along a; 6.62, 4.75 and 4.75 along c. Over all directions they range from 3.26 to 7.46.", "Debye temperature: 543 K, from a mean speed of 4.39 km/s, which is over the single crystal's directions and weights the slowest waves most.", "Cahill's model gives 1.18 W/(m K) at 300 K for the conductivity that its lattice would have as a glass, which is roughly the least that it could have.", "In AM05 it is a metal, whose electrons carry and scatter heat, so Slack's estimate is left out."]}, "run_times": {"this_calculation": ["The learned potential PET-OMat, finite-difference Hessian to precondition DFT's relaxation, 4 runs (8 atoms): 10 to 11 s each on 4 vCPUs (AMD EPYC), summing to 42 s.", "VASP, AM05 relaxation in a fixed cell for the elastic constants, 4 runs (8 atoms, 2,646 k-points): from 4.3 min (3 steps) to 40 min (4 steps) on 16 vCPUs, summing to 78 min.", "Together these used 21 vCPU-hours."]}}